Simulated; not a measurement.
{"material": "amorphous Si₅₅Al₃₁Zr₉B₅ oxynitride with 46% N", "family": "silicate glasses and oxynitrides", "design": {"base": "Si", "second": "Al", "second_percent": 31, "third": "Zr", "third_percent": 9, "fourth": "B", "fourth_percent": 5, "nitrogen": 46}, "nominal_atomic_percent": {"Al": 12.5, "B": 2.02, "N": 27.45, "O": 32.22, "Si": 22.18, "Zr": 3.63}, "method": "One cell of this glass, which learned potentials quenched from the melt and DFT then relaxed. One cell's values scatter about the glass's. Springs kept the hot anions from pairing. So fast a quench leaves more disorder than a real glass has, and the composition may really crystallise or unmix. VASP then calculated the cells in r²SCAN+rVV10 at one k-point, without spin. A cell counts as relaxed if no force is over 0.15 eV/Å. A learned potential proposes how the ions follow a strain or a field, and directions in which it slides are pinned. That can leave one cell's modulus a fifth too high. The moduli are Voigt's averages, an upper bound. Neighbours are counted within 1.32 times the cation's usual distance to its three nearest anions, and their means are over the cations. The mean bond length averages each kind of bond's median. The formation energy is from the elements' crystals and molecules, whose runs had their own cutoff and k-meshes, with no correction. The electrons' responses are plain r²SCAN's. The spectrum is of independent electrons on a finer mesh, with the empty bands raised by HSE06's shift. Tauc's line is fitted where α is 30,000 to 200,000 per cm, and no gap is given where it ends well below the cells' lowest transitions. The index is at 633 nm, from ε∞ in a finite field, with that spectrum's dispersion.", "check_against_measurements": {"summary": "Against measurements on dense films and bulk glasses of oxides and oxynitrides, this method's mean error, and its root-mean-square error in a change, were: density 1% low and 5% (45 cases); Young's modulus 18% low and 21% (29 cases); index 1% high and 3% (34 cases); dielectric constant κ 3% low and 37% (76 cases); Tauc gap 13% low and 23% (31 cases, and 1 with no value). Over amorphous materials of all sorts, they were 1% high and 2% for 50 bond lengths, and 1% high and 13% for 53 coordination numbers. No formation energy or thermal conductivity was compared.", "properties": {"density": {"bar": "met", "least_change_taken_as_resolved": "12%"}, "Young's modulus": {"bar": "missed, with an error in a change of 21% (23% among films), against a bar of 11% and 64% for predicting no change", "least_change_taken_as_resolved": "26%"}, "refractive index": {"bar": "missed, with an error in a change of 4.1% among films, against a bar of 3.5% and 19% for predicting no change", "least_change_taken_as_resolved": "7%"}, "dielectric constant κ": {"bar": "missed, with an error in a change of 37% (45% among films), against a bar of 15% and 90% for predicting no change", "least_change_taken_as_resolved": "45%"}, "Tauc gap": {"bar": "missed, with an error in a change of 23%, against a bar of 9% and 39% for predicting no change", "least_change_taken_as_resolved": "26%"}, "mean bond length": {"bar": "missed, with an error in a change of 2.7% among films, against a bar of 2% and 22% for predicting no change", "least_change_taken_as_resolved": "4%"}, "mean coordination number": {"bar": "missed, with an error in a change of 13% (15% among films), against a bar of 10% and 69% for predicting no change", "least_change_taken_as_resolved": "17%"}}}, "caution": "Some of these results are doubtful; see the notes after them.", "atoms_in_the_cell": {"Al": 13, "B": 2, "N": 27, "O": 32, "Si": 22, "Zr": 3}, "density_g_per_cm3": 3.011, "youngs_modulus_gpa": 139.457, "mean_coordination": 4.15, "mean_bond_length_angstrom": 1.785, "formation_energy_ev_per_atom": -2.108, "static_dielectric_constant": 8.161, "refractive_index": 1.841, "tauc_gap_ev": 4.129, "bulk_modulus_gpa": 107.906, "shear_modulus_gpa": 54.28, "electronic_dielectric_constant": 3.299, "hse06_gap_between_levels_at_gamma_ev": 3.093, "failures": [], "structure_from_the_learned_potential": {"cubic_cell_side_angstrom": 10.59, "positions_angstrom": {"Al": [[8.477, 1.974, 2.443], [5.854, 5.555, 5.298], [3.299, 1.374, 6.679], [4.295, 8.977, 5.837], [4.38, 1.769, 9.445], [4.419, 8.916, 2.995], [5.13, 3.982, 0.045], [5.441, 4.334, 8.006], [0.191, 10.477, 9.153], [3.182, 4.439, 4.025], [0.22, 0.588, 1.754], [6.381, 1.37, 7.541], [1.424, 9.216, 4.445]], "B": [[2.598, 10.585, 2.301], [8.763, 9.44, 3.031]], "N": [[6.038, 8.648, 1.743], [3.651, 7.704, 1.542], [7.41, 6.174, 1.069], [2.413, 5.511, 8.157], [8.87, 8.115, 2.356], [3.445, 1.664, 4.878], [4.061, 3.587, 9.173], [2.603, 5.704, 5.308], [9.329, 2.95, 6.889], [1.788, 9.436, 9.018], [0.733, 7.672, 3.699], [0.801, 8.944, 6.269], [7.778, 7.443, 9.238], [1.515, 0.314, 3.285], [2.353, 5.617, 2.809], [7.48, 3.648, 2.332], [6.504, 3.093, 7.302], [3.969, 0.136, 2.467], [10.374, 6.285, 9.116], [9.795, 5.429, 2.668], [3.178, 8.306, 4.339], [9.455, 0.201, 6.0], [9.614, 9.163, 8.445], [6.907, 0.399, 9.074], [7.233, 4.336, 5.059], [7.901, 9.471, 4.173], [4.872, 5.586, 6.837]], "O": [[1.834, 5.811, 0.352], [2.428, 2.768, 7.259], [6.892, 0.358, 6.24], [5.016, 4.541, 3.93], [10.498, 0.537, 0.083], [4.629, 1.181, 7.808], [2.008, 10.036, 1.153], [2.925, 1.129, 10.046], [6.302, 7.235, 4.84], [8.219, 2.654, 9.685], [8.33, 8.42, 6.499], [9.489, 10.481, 2.649], [10.3, 2.358, 2.16], [8.165, 1.657, 4.153], [8.237, 5.026, 7.648], [4.292, 5.005, 1.106], [1.091, 3.926, 9.386], [5.711, 2.266, 10.582], [5.1, 10.006, 4.528], [5.54, 8.78, 7.07], [9.52, 4.381, 0.487], [0.773, 1.908, 5.358], [4.283, 9.551, 10.252], [8.891, 6.902, 4.663], [3.049, 10.167, 6.594], [6.307, 4.897, 9.599], [0.384, 1.11, 7.92], [5.383, 7.25, 10.006], [7.738, 1.051, 1.161], [3.147, 7.798, 7.061], [1.992, 3.168, 3.336], [5.721, 2.054, 3.617]], "Si": [[4.614, 0.889, 3.879], [3.151, 6.12, 1.408], [9.399, 7.564, 8.964], [7.252, 1.509, 10.317], [7.376, 7.704, 1.775], [9.814, 9.312, 6.727], [2.545, 3.799, 8.449], [1.282, 5.665, 9.391], [2.751, 10.132, 10.234], [1.875, 1.756, 4.216], [3.274, 6.138, 6.824], [7.86, 3.799, 6.554], [6.763, 6.391, 10.055], [2.199, 6.836, 4.072], [10.278, 1.611, 6.552], [4.839, 8.295, 0.532], [8.029, 0.361, 5.083], [8.443, 4.869, 1.659], [9.841, 6.99, 3.345], [6.469, 3.533, 3.746], [2.09, 9.052, 7.399], [7.73, 7.97, 5.006]], "Zr": [[9.414, 3.919, 8.835], [7.046, 9.189, 8.136], [0.619, 4.234, 1.89]]}}, "structure_relaxed_by_dft": {"cubic_cell_side_angstrom": 10.591, "positions_angstrom": {"Al": [[8.492, 1.952, 2.45], [5.843, 5.555, 5.291], [3.301, 1.37, 6.677], [4.289, 8.979, 5.826], [4.38, 1.763, 9.453], [4.432, 8.921, 2.995], [5.128, 3.982, 0.047], [5.445, 4.327, 8.005], [0.193, 10.499, 9.15], [3.18, 4.442, 4.013], [0.224, 0.579, 1.759], [6.372, 1.369, 7.541], [1.427, 9.221, 4.454]], "B": [[2.601, 10.577, 2.307], [8.762, 9.444, 3.036]], "N": [[6.038, 8.643, 1.742], [3.65, 7.701, 1.548], [7.409, 6.171, 1.07], [2.412, 5.503, 8.143], [8.876, 8.119, 2.359], [3.451, 1.658, 4.877], [4.062, 3.583, 9.173], [2.623, 5.705, 5.298], [9.339, 2.973, 6.879], [1.788, 9.443, 9.017], [0.739, 7.681, 3.695], [0.793, 8.95, 6.271], [7.783, 7.443, 9.244], [1.519, 0.311, 3.293], [2.338, 5.618, 2.805], [7.491, 3.639, 2.328], [6.509, 3.092, 7.288], [3.969, 0.144, 2.463], [10.385, 6.295, 9.113], [9.8, 5.436, 2.662], [3.183, 8.311, 4.335], [9.443, 0.214, 6.023], [9.613, 9.175, 8.461], [6.898, 0.402, 9.074], [7.236, 4.346, 5.048], [7.909, 9.471, 4.185], [4.882, 5.589, 6.846]], "O": [[1.834, 5.811, 0.347], [2.429, 2.764, 7.253], [6.878, 0.351, 6.246], [5.008, 4.539, 3.929], [10.497, 0.529, 0.088], [4.622, 1.18, 7.816], [2.0, 10.031, 1.159], [2.921, 1.133, 10.07], [6.302, 7.233, 4.841], [8.215, 2.655, 9.683], [8.329, 8.425, 6.507], [9.485, 10.492, 2.654], [10.301, 2.35, 2.162], [8.16, 1.654, 4.161], [8.239, 5.035, 7.654], [4.277, 4.996, 1.107], [1.099, 3.923, 9.39], [5.711, 2.27, 10.584], [5.103, 10.006, 4.518], [5.528, 8.779, 7.064], [9.529, 4.382, 0.484], [0.774, 1.917, 5.359], [4.275, 9.541, 10.261], [8.898, 6.906, 4.666], [3.045, 10.17, 6.589], [6.298, 4.892, 9.597], [0.387, 1.121, 7.92], [5.386, 7.25, 10.002], [7.73, 1.044, 1.167], [3.139, 7.798, 7.055], [2.007, 3.163, 3.327], [5.725, 2.056, 3.608]], "Si": [[4.62, 0.892, 3.872], [3.143, 6.123, 1.408], [9.406, 7.572, 8.976], [7.253, 1.508, 10.319], [7.383, 7.706, 1.772], [9.809, 9.326, 6.741], [2.547, 3.797, 8.444], [1.29, 5.67, 9.385], [2.745, 10.129, 10.24], [1.879, 1.755, 4.218], [3.284, 6.134, 6.819], [7.865, 3.807, 6.544], [6.767, 6.384, 10.053], [2.201, 6.84, 4.07], [10.274, 1.626, 6.551], [4.841, 8.285, 0.537], [8.024, 0.36, 5.098], [8.449, 4.867, 1.659], [9.848, 6.993, 3.345], [6.478, 3.535, 3.738], [2.085, 9.056, 7.395], [7.733, 7.968, 5.013]], "Zr": [[9.415, 3.932, 8.838], [7.026, 9.183, 8.145], [0.622, 4.237, 1.887]]}}, "notes_on_the_results": {"known_limit": "Over the 6 cells of amorphous Si₅₅Al₃₁Zr₉B₅ oxynitride with 46% N, 2 of the 12 B atoms have only two neighbours. The learned potential's fast quench often leaves such atoms, so boron's coordination here, and the properties that depend on it, needn't be a real glass's."}, "run_times": ["melt and quench on the learned potential PET-MAD-S 1.6 (with VASP's single points, to correct its pressure), 6 runs (99 to 104 atoms): 5,063 to 6,359 s each on 4 vCPUs (AMD EPYC).", "r²SCAN+rVV10 relaxation in VASP, 6 runs (99 to 104 atoms): 227 to 401 s each on 16 vCPUs (AMD EPYC, Intel Xeon).", "r²SCAN response to a field in VASP, 4 runs (99 to 104 atoms): 721 to 1,090 s each on 16 vCPUs (AMD EPYC, Intel Xeon).", "r²SCAN+rVV10 force constants in VASP, 4 runs (99 to 104 atoms): 433 to 646 s each on 16 vCPUs (AMD EPYC).", "r²SCAN+rVV10 elastic constants in VASP, 6 runs (99 to 104 atoms): 557 to 1,049 s each on 16 vCPUs (AMD EPYC, Intel Xeon).", "HSE06 levels in VASP, 4 runs (99 to 104 atoms): 99 to 155 s each on 16 vCPUs (AMD EPYC, Intel Xeon).", "r²SCAN optical spectrum in VASP, 4 runs (99 to 104 atoms): 427 to 530 s each on 16 vCPUs (AMD EPYC, Intel Xeon)."]}